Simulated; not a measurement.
{"formula": "Y2Rh4Sn3", "space_group": "Cmce", "property": "Mössbauer parameters", "of": {"nucleus": "119Sn"}, "method": {"name": "r²SCAN", "program": "dft", "known_error": "In our tests its isomer shifts missed 27 measured ones by 0.12 mm/s on average, and its splittings were typically a quarter off, and too large for tin(II)."}, "notes": ["The parameters are for atoms at rest. Velocities are for the γ ray of 23.87 keV. The splitting has the sign of eQVzz, for the excited level's tabulated quadrupole moment Q of −132 mb (Stone, IAEA, INDC(NDS)-0833, 2021). A site's number counts its element's sites in the structure's order.", "The isomer shift is against CaSnO₃ or SnO₂, from the density at the nucleus by a straight line that is fitted to the measured shifts of 27 sites. How well it ranks similar crystals hasn't been tested.", "Spin–orbit coupling is left out, which can move the gradients at and beside Sn. In our tests it moved some heavy elements' by next to nothing, and Bi's in Bi₂Se₃ by over half.", "Where the asymmetry is near 1, the signs and Vzz's axis say little."], "structure": {"cell": {"a": 5.944, "b": 16.008, "c": 7.366}, "sites": [["Y", "8f", 0, 0.1029, 0.4208], ["Rh", "8e", 0.25, 0.4298, 0.25], ["Rh", "8f", 0, 0.171, 0.0233], ["Sn", "4a", 0, 0, 0], ["Sn", "8e", 0.25, 0.2641, 0.25]], "relaxed_in": "r²SCAN", "starting_structure": "a calculated one from the Alexandria database"}, "values": {"sites": {"Sn1": {"isomer_shift_mm_per_s": 1.42, "quadrupole_splitting_mm_per_s": 1.16, "Vzz_1e21_V_per_m2": -12.5, "asymmetry": 0.9, "Vzz_axis": "at 35° to its shortest bond (to Rh)"}, "Sn2": {"isomer_shift_mm_per_s": 1.59, "quadrupole_splitting_mm_per_s": -1.09, "Vzz_1e21_V_per_m2": 12.2, "asymmetry": 0.67, "Vzz_axis": "at 90° to its shortest bond (to Rh)"}}, "mean_isomer_shift_mm_per_s": 1.53}, "ground_state": {"method": "r²SCAN", "program": "dft", "energy_above_hull_meV_per_atom": 40, "magnetic_order": "none"}, "notes_on_the_results": {"notes": ["By Löwdin's projections, Sn1's valence shell holds 1.27 s and 2.96 p electrons, of which the p orbital along the axis of Vzz holds 1.01 electrons, and the two across it 0.98 each on average; Sn2's valence shell holds 1.30 s and 2.77 p electrons, of which the p orbital along the axis of Vzz holds 0.81 electrons, and the two across it 0.98 each on average. These counts move charge from anions to cations, so they compare only between sites with like neighbours, and to about 0.03 electron. In our tests an imbalance of under 0.2 electron followed the gradient poorly. In a few test crystals an s electron was worth about +3.6 mm/s of shift, and a p electron −0.4."]}, "run_times": {"this_property": ["r²SCAN single point with electric field gradients, 2 runs (18 atoms): 15 s (270 k-points) and 40 s (576 k-points) on 16 vCPUs (AMD EPYC).", "r²SCAN single point (18 atoms, 270 k-points): 30 s on 16 vCPUs (AMD EPYC).", "Together these used 23 vCPU-minutes."]}}